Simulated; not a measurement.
{"formula": "KPdHCl6", "space_group": "P-1", "property": "electric field gradients and quadrupole couplings", "method": {"name": "r²SCAN+rVV10", "program": "dft", "known_error": "In our tests on 74 crystals, 83 quadrupole couplings of various elements lay typically 10% from the measured ones, and within 25% four times in five, though small ones can be far off."}, "notes": ["The gradients are for atoms at rest. Vzz is the tensor's principal value of largest size. A coupling is the size of eQVzz/h, for the isotope's tabulated quadrupole moment Q (Stone, IAEA, INDC(NDS)-0833, 2021). A site's number counts its element's sites in the structure's order.", "Our tests had no ²H.", "The remaining notes are on the crystal's structure and ground state.", "In our tests on compounds of Rh, Ir, Pd, Pt or Au with oxygen or a halogen, the gap in r²SCAN+rVV10 was typically 30 to 50% narrower than HSE06's, which may itself be too wide."], "caution": "Some of these results are doubtful; see the notes after them.", "structure": {"cell": {"a": 5.86, "b": 5.907, "c": 6.335, "alpha": 74.87, "beta": 75.58, "gamma": 93.33}, "sites": [["K", "1a", 0, 0, 0], ["Pd", "1h", 0.5, 0.5, 0.5], ["H", "1g", 0, 0.5, 0.5], ["Cl", "2i", 0.2596, 0.5542, 0.8316], ["Cl", "2i", 0.1654, 0.3125, 0.4488], ["Cl", "2i", 0.4353, 0.8597, 0.2797]], "relaxed_in": "r²SCAN+rVV10", "starting_structure": "a calculated one from the Alexandria database"}, "values": {"sites": {"K": {"Vzz_1e21_V_per_m2": 1.18, "asymmetry": 0.91, "isotope": "39K", "quadrupole_coupling_size_MHz": 1.72, "highest_NQR_line_MHz": 0.974}, "Pd": {"Vzz_1e21_V_per_m2": null}, "H": {"Vzz_1e21_V_per_m2": 0.52, "asymmetry": 0.34, "isotope": "2H", "quadrupole_coupling_size_MHz": 0.036, "highest_NQR_line_MHz": 0.03}, "Cl1": {"Vzz_1e21_V_per_m2": 28.6, "asymmetry": 0.06, "Vzz_axis": "towards a neighbouring Pd", "isotope": "35Cl", "quadrupole_coupling_size_MHz": 56.4, "highest_NQR_line_MHz": 28.2}, "Cl2": {"Vzz_1e21_V_per_m2": -20.8, "asymmetry": 0.8, "Vzz_axis": "at 90° to the line to its nearest atom, an H", "isotope": "35Cl", "quadrupole_coupling_size_MHz": 41.0, "highest_NQR_line_MHz": 22.6}, "Cl3": {"Vzz_1e21_V_per_m2": 28.6, "asymmetry": 0.13, "Vzz_axis": "towards a neighbouring Pd", "isotope": "35Cl", "quadrupole_coupling_size_MHz": 56.6, "highest_NQR_line_MHz": 28.4}}}, "ground_state": {"method": "r²SCAN+rVV10", "program": "dft", "energy_above_hull_meV_per_atom": 50, "magnetic_order": "none"}, "notes_on_the_results": {"notes": ["In 10²¹ V/m², Vzz comes out as +6.72 (asymmetry 0.13) at Pd. That isn't given as a value, since it's what is left of large parts that cancel, on which our codes have disagreed.", "By Löwdin's projections, Cl1's p orbital along the axis of Vzz holds 1.50 electrons, and the two across it 1.96 each on average; Cl2's p orbital along the axis of Vzz holds 1.98 electrons, and the two across it 1.62 each on average; Cl3's p orbital along the axis of Vzz holds 1.50 electrons, and the two across it 1.97 each on average. These counts move charge from anions to cations, so they compare only between sites with like neighbours, and to about 0.03 electron. In our tests such counts followed large changes of a gradient, but not always those of about 10%.", "Where the asymmetry is near 1, Vzz's sign and axis say little.", "The remaining notes are on the crystal's structure and ground state.", "The crystal's relaxation moved far from the starting structure."]}, "run_times": {"this_property": ["r²SCAN+rVV10 single point with electric field gradients (9 atoms, 200 k-points): 4 s on 16 vCPUs (AMD EPYC).", "r²SCAN+rVV10 single point (9 atoms, 200 k-points): 11 s on 16 vCPUs (Intel Xeon).", "Together these used 4.0 vCPU-minutes."]}}